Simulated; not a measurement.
{"material": "amorphous Sn₇₉Si₂₁ oxide", "nominal_atomic_percent": {"O": 66.67, "Si": 7.0, "Sn": 26.33}, "how_its_cells_were_made": "The learned potential PET-MAD-S 1.6 cooled 6 melts of about 100 atoms (starting temperature 3300 to 3800 K) at 73 to 83 K/ps, with its pressure corrected to DFT's, to 45% of their starting temperature, and then to 300 K in a few ps. VASP, in r²SCAN+rVV10 without spin, then relaxed each glass's atoms and volume at 0 K. Springs kept the hot anions from pairing. So fast a quench leaves more disorder than a real glass has, and the composition may really crystallise or unmix.", "cell": "Number 6 of 6. One cell's values scatter about the glass's.", "atoms_in_the_cell": {"O": 66, "Si": 7, "Sn": 26}, "structure": {"method": "A learned potential's quench, last relaxed in r²SCAN+rVV10 by our DFT code.", "cubic_cell_side_angstrom": 10.888, "positions_angstrom": {"O": [[1.52, 4.85, 4.41], [7.63, 2.9, 9.21], [5.66, 4.8, 2.6], [8.11, 6.02, 0.95], [1.22, 1.74, 5.99], [4.96, 7.3, 0.16], [1.09, 10.18, 6.76], [1.04, 5.01, 10.74], [3.12, 6.34, 9.15], [3.08, 0.31, 8.39], [4.08, 4.48, 4.88], [6.6, 7.58, 2.62], [1.51, 7.66, 3.88], [0.01, 8.94, 1.19], [5.14, 5.34, 7.92], [5.25, 2.49, 3.19], [5.41, 1.97, 5.65], [3.9, 9.92, 10.56], [7.15, 4.12, 6.53], [7.75, 3.17, 3.9], [6.64, 0.07, 4.61], [4.65, 7.62, 4.37], [2.89, 1.5, 4.08], [4.92, 0.15, 1.98], [9.74, 3.41, 5.71], [7.15, 6.31, 9.18], [6.16, 4.59, 0.02], [9.92, 6.91, 10.11], [9.59, 9.43, 8.68], [10.66, 6.9, 5.99], [0.75, 10.77, 9.57], [5.81, 1.13, 9.72], [2.86, 3.34, 7.09], [1.07, 8.11, 8.21], [3.57, 10.1, 5.08], [1.46, 3.02, 1.68], [9.29, 4.62, 8.5], [8.45, 0.54, 9.96], [10.46, 2.21, 8.21], [9.61, 9.87, 5.63], [6.61, 5.9, 4.88], [2.91, 9.5, 2.16], [1.08, 5.13, 8.11], [1.63, 2.49, 9.84], [5.71, 7.61, 7.09], [8.48, 7.45, 7.3], [10.12, 2.1, 3.38], [9.92, 4.63, 3.36], [8.82, 10.7, 2.75], [6.3, 8.87, 9.29], [3.03, 6.79, 6.16], [7.13, 2.15, 0.82], [9.68, 3.74, 0.15], [3.8, 3.11, 0.41], [8.43, 8.93, 0.22], [0.2, 6.36, 1.98], [3.85, 8.79, 8.22], [9.3, 7.75, 3.32], [3.13, 6.41, 2.18], [7.8, 1.25, 6.81], [7.02, 8.42, 5.03], [10.48, 0.85, 1.08], [0.51, 10.68, 3.43], [1.96, 8.01, 10.69], [5.61, 10.53, 6.96], [2.56, 0.84, 0.85]], "Si": [[6.25, 7.34, 4.15], [7.29, 1.59, 10.19], [2.36, 2.39, 0.46], [6.45, 0.78, 6.12], [10.23, 0.64, 2.65], [3.61, 10.54, 1.17], [9.32, 3.27, 4.17]], "Sn": [[6.05, 6.23, 1.29], [2.23, 9.46, 9.28], [9.45, 7.53, 1.24], [5.09, 10.44, 8.9], [0.13, 3.8, 9.33], [8.19, 8.12, 9.21], [6.03, 3.84, 4.58], [7.0, 6.06, 6.98], [10.75, 6.47, 4.13], [9.95, 10.35, 10.65], [8.41, 9.48, 4.19], [8.06, 4.71, 10.18], [3.15, 5.22, 7.53], [3.08, 6.21, 4.15], [10.39, 8.64, 6.96], [8.65, 2.97, 7.34], [0.09, 4.38, 1.56], [4.79, 0.69, 3.89], [4.23, 8.55, 6.2], [5.52, 3.14, 1.33], [1.81, 7.93, 1.82], [1.03, 6.62, 9.53], [1.31, 1.17, 8.0], [2.44, 3.17, 5.16], [5.04, 7.1, 9.11], [1.64, 0.02, 4.97]]}}, "density": {"method": "The volume that VASP's r²SCAN+rVV10 gave after the learned potential's quench.", "known_error": "It was 4% from the measured density (root mean square) in 45 oxide glasses and dense films.", "g_per_cm3": 5.58}, "thermal_conductivity": {"method": "Calculated by the harmonic theory of Allen and Feldman, in r²SCAN+rVV10 without spin, by our plane-wave PAW DFT code. That relaxed the cell's atoms again at its volume, to 0.003 eV/Å, and found its force constants by perturbation theory, at 500 eV and Γ. They were interpolated to 4×4×4 wavevectors, with the long-ranged forces of the Born charges. A mode's diffusivity sums its couplings to the others by the heat flux, and we gave that sum's delta function a Gaussian's standard deviation of 1.2 meV, which is four spacings of the lower half of the modes. The modes have Bose–Einstein statistics, and the structure is frozen at every temperature. Anharmonicity, the long free paths of sound waves, any electrons' heat and a film's interfaces are left out.", "known_error": "It usually reads low, and it failed its check on films. For about 55 bulk oxide glasses at room temperature, it gave a median 0.8 of the measured value, and 0.65 to 1.1 for eight in ten. About a quarter of those were measured as diffusivities, which we multiplied by our own heat capacities. For 19 oxide and nitride films the median was 0.8 too, but that range was 0.5 to 1.6, and it predicted the changes between one laboratory's films no better than assuming none. In–Zn and In–Ga–Zn oxides read 0.45 to 0.75, and no oxide of Hf or Zr could be checked. Other temperatures are nearly unchecked, and the cold values can be much lower still, as Si₃N₄'s was at 100 K.", "at_300_k_w_per_m_k": 0.62, "along_x_y_and_z_at_300_k_w_per_m_k": [0.588, 0.641, 0.631], "by_temperature_w_per_m_k": {"100 K": 0.34, "150 K": 0.45, "200 K": 0.527, "250 K": 0.582, "300 K": 0.62, "400 K": 0.668, "500 K": 0.695, "600 K": 0.711}}, "dielectric_response": {"method": "Perturbation theory in r²SCAN+rVV10 by our DFT code, on a shifted 2×2×2 mesh, with the ions' part from the harmonic modes at Γ. One soft mode can dominate that part in a cell.", "known_error": "These weren't themselves checked against measurements. In 356 oxide cells both constants were a median 2% above those of a method in VASP, whose static constant erred by about 25% against measured oxides. That one was 1.6 to 1.8 times too high for five of nine films with much La or Zr, and only 0.4 to 0.6 of the four highest measured constants, those of Nb₂O₅, SrTa₂O₆, LaLuO₃ and a bismuth borate.", "electronic_dielectric_constant": 3.74, "static_dielectric_constant": 11.6, "mean_born_charges_e": {"O": -1.95, "Si": 3.44, "Sn": 4.02}}, "run_times": ["r²SCAN+rVV10 relaxation, perturbation theory with a field and Allen–Feldman sums in our DFT code (99 atoms): 605 s on 16 vCPUs (AMD EPYC)."]}